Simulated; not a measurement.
{"formula": "Ca3Pt7Al2", "space_group": "R-3m", "property": "surface energy and work function", "of": {"face": "(0 0 0 1)", "termination": "half a plane of Pt, with Ca at 0.66 Å beneath it as cut"}, "method": {"name": "r²SCAN on a slab", "program": "dft", "known_error": "In our r²SCAN tests, work functions were 0.2 eV too low on average and up to 0.7 (37 faces of 16 crystals), and five elements' mean surface energies within 21% of measurement; compounds' are untested."}, "notes": ["The surface stress is rough: in our test on one face of a metal, it went from 0.8 to 1.9 N/m with the mesh and the thickness.", "The cut leaves half of one plane on each side, and a face that ends in a whole plane can have very different values.", "The cut breaks 34.0 Ca–Pt (3.26 to 3.28 Å), 11.3 Ca–Ca (3.45 Å) and 11.3 Pt–Pt (2.73 Å) bonds per nm², for the two new faces together.", "The slab is bare and stoichiometric. A learned potential (PET-OMat) chose its cut and starting positions, from which r²SCAN relaxed it. A reconstruction may have been missed, and no other thickness was tried.", "The values leave out spin–orbit coupling."], "structure": {"cell": {"a": 5.528, "c": 24.8}, "sites": [["Ca", "3a", 0, 0, 0], ["Ca", "6c", 0, 0, 0.1401], ["Pt", "3b", 0, 0, 0.5], ["Pt", "18h", 0.166, 0.834, 0.2558], ["Al", "6c", 0, 0, 0.3338]], "relaxed_in": "r²SCAN", "starting_structure": "a guess, made by putting other elements into another crystal's structure, and relaxing or resizing it with learned potentials", "slab": {"atoms": 48, "thickness_A": 16.5, "surface_cell": {"a": 5.53, "b": 9.57, "gamma": 90.0}}}, "values": {"surface_energy_J_per_m2": 1.32, "work_function_eV": 3.26, "tensile_surface_stress_averaged_over_directions_N_per_m": 1.7, "outer_atoms_move_out_from_slab_middle_A": {"Pt": -0.02}}, "ground_state": {"method": "r²SCAN", "program": "dft", "energy_above_hull_meV_per_atom": 5, "magnetic_order": "none"}, "notes_on_the_results": {"notes": ["Another cut of this face gives 1.36 J/m², as the mean of its two sides."]}, "run_times": {"this_property": ["The learned potential PET-OMat, first guess at the structure, which DFT may not use (12 atoms): 7 s on 4 vCPUs (AMD EPYC).", "The learned potential PET-OMat, screening and relaxations of candidate slabs, 3 runs (at most 112 atoms): from 69 s (1 face) to 5.0 min (13 faces) on 16 vCPUs (AMD EPYC), summing to 7.5 min.", "r²SCAN relaxation in a fixed cell, 5 runs (cell with vacuum): from 34 s (24 atoms, 49 k-points, 6 steps) to 4.1 min (72 atoms, 20 k-points, 5 steps) on 16 vCPUs, summing to 10 min.", "r²SCAN single point, 10 runs: from 16 s (24 atoms, 100 k-points, cell with vacuum) to 5.2 min (24 atoms, 490 k-points) on 16 vCPUs, summing to 17 min.", "Together these used 9.4 vCPU-hours.", "These runs were for 5 cuts of its faces together."]}}